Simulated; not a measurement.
{"what": "The passage of one Sr atom through monolayer 1H-TaS₂ with no defect.", "series": ["Metals through monolayer 1H-TaS₂ with no defect (the metal changes)", "Sr through openings in monolayer 1H-TaS₂ (the opening changes)", "Sr through sheets with no defect (the sheet changes)"], "method": "Plane-wave PAW DFT in our DFT code, with a smooth cutoff about 330 eV, Gaussian smearing of 0.1 eV, a dipole correction and a search for lower electronic states at each minimum and top. Structures, and every value that names no other method, are from rev-vdW-DF2 on a shifted 2×2 k-mesh, at its own lattice constant. The values of r²SCAN+rVV10, RPBE are single points at those structures, and not their own minima or saddles. RPBE has no dispersion. In our tests r²SCAN+rVV10 made cells of this sheet magnetic with no guest, which is probably false and makes that method's values noisy. Each value under energies includes the change that rev-vdW-DF2 gave on a shifted 4×4 k-mesh. The periodic cell is neutral, with one guest, and the sheet free-standing, with no substrate, metal film or field. Energies are static, with no zero-point or thermal terms, and with collinear spin and no spin–orbit coupling.", "search": "The learned potential PET-MAD-S 1.6 proposed the structures: it dropped the atom on up to ten spots of each face (or of one, where they're alike) and put it at 16 random places in the sheet, all within 2.5 Å of the cell's middle, and relaxed 7 ways through, of which 2 had their minima relaxed in DFT. The minima and tops given here were then relaxed in rev-vdW-DF2, with every atom free and the cell fixed, the tops by a climbing elastic band. The atom was also dropped on any of the usual sites that those lacked in rev-vdW-DF2 itself. The path is the lowest over all those hops, which may be joined through copies by symmetry. Hops that looked far lower than the highest weren't climbed. No path was tried on which the atom stays behind in place of one of the sheet's, so a lower route may exist. The landings and the path were chosen on the coarser k-mesh. In choosing the deepest minimum, one more within 0.15 eV of the lowest was also compared on the finer one.", "lab_check": "The barriers are unchecked, as we found no measured one for a metal's passage through a known opening. Against related measurements, mostly on supported sheets or bulk crystals, r²SCAN+rVV10 missed two of our marks. Taking a top under the free atom's energy plus 0.3 eV as passable, it gave 4 of 5 reported outcomes (3 of them inferred with DFT's help), but not the only one that was blocked, Au at bilayer silica. For K on graphene it gave a binding 46% (0.46 eV) stronger, and a height just over 7% lower, than those on graphite, against marks of 25% and 7%. It met our marks on 6 bond lengths in graphene's holes (1.2% off on average; 4 are EXAFS fits of N-doped carbon powders) and on adatoms' sites and magnetism (5 of 6 right, but not Co's site).", "known_errors": "The search can miss a lower path or minimum. A second one, with other random starts and twice the effort, moved 5 of 58 random cases' barriers by over 0.1 eV: one down by 0.4 eV (53%), and four up by 8 to 14%. Another learned potential led DFT to a barrier over 0.1 eV lower in 2 of 27 (by 4 to 5%), and to such a deeper minimum in 1 of 28 (by 7% of its binding). Cells about twice as large moved 10 barriers by 0.05 eV on average (1.5% of their mean, but 45% of the smallest), and their binding energies by up to 7%, though the cases that depend most on the k-mesh weren't among them. In 4 cases VASP, on the same structures, differed by up to 0.02 eV in the barrier (at most 8%) and up to 0.13 eV in the binding energy (29% of that one).", "definitions": "A minimum counts if the guest has pulled none of the sheet's atoms from its place, or else only where no other was found. A landing is the lowest such one that an atom dropped from that side relaxed into, which can lie within the sheet, or at which the proposed paths stopped at over 2.1 Å from the middle on that side, if the way from there has the same top. A barrier is the path's top over that landing, so it leaves out the energy to get away again afterwards. The binding energy is the free atom's and the empty sheet's, less that of the deepest minimum that counts, which needn't lie on the path. A height is over the sheet's middle plane, as that lies about the atom. The solid metal is fcc Sr.", "empty_sheet": {"cell": "Ta16S32", "unstrained_lattice_constant_A": 3.325, "faces_are_alike": true, "widest_straight_channel_radius_to_the_nuclei_A": 1.92, "cell_moment_muB": {"rev-vdW-DF2": 0.0, "r²SCAN+rVV10": 0.02, "RPBE": 0.05}, "work_function_of_the_upper_face_eV": 6.12}, "free_atom_moment_muB": {"rev-vdW-DF2": 0.0, "r²SCAN+rVV10": 0.0, "RPBE": 0.0}, "energies": {"barrier_from_above_eV": {"rev-vdW-DF2": 6.52, "r²SCAN+rVV10": 6.8, "RPBE": 6.56}, "binding_energy_eV": {"rev-vdW-DF2": 4.74, "r²SCAN+rVV10": 5.0, "RPBE": 4.11}, "top_over_the_free_atom_eV": {"rev-vdW-DF2": 1.78, "r²SCAN+rVV10": 1.8, "RPBE": 2.45}, "deepest_minimum_over_the_solid_metal_eV": {"rev-vdW-DF2": -3.16}, "top_over_the_solid_metal_eV": {"rev-vdW-DF2": 3.36}}, "agreement": {"barrier_from_above": "The 3 functionals span 0.28 eV (4% of rev-vdW-DF2's value), and agree on the sign.", "binding_energy": "The 3 functionals span 0.89 eV (19% of rev-vdW-DF2's value), and agree on the sign.", "top_over_the_free_atom": "The 3 functionals span 0.67 eV (38% of rev-vdW-DF2's value), and agree on the sign."}, "rates": {"about": "log₁₀ of the passages a second of an atom at the upper landing, by Arrhenius's law with an assumed, and not calculated, attempt frequency of 10¹³ per second. It leaves out getting away on the far side, and the atom's leaving by easier ways.", "at_100_C": {"rev-vdW-DF2": -75.1, "r²SCAN+rVV10": -78.8, "RPBE": -75.6, "spread_in_decades": 3.8}, "at_400_C": {"rev-vdW-DF2": -35.8, "r²SCAN+rVV10": -37.9, "RPBE": -36.1, "spread_in_decades": 2.1}}, "landing_from_above": {"height_A": 3.4, "nearest_neighbours_A": {"S": [2.72, 2.72, 2.72]}, "guest_hirshfeld_moment_muB": 0.0, "guest_bader_charge_e": 1.51, "largest_move_of_a_sheet_atom_A": 0.08, "cell_moment_muB": {"rev-vdW-DF2": 0.0, "r²SCAN+rVV10": 0.2, "RPBE": 0.0}, "work_function_of_the_upper_face_eV": 4.23}, "top_of_the_path": {"height_A": -0.56, "nearest_neighbours_A": {"S": [2.65, 2.67, 2.68, 2.81, 2.82], "Ta": [3.21, 3.4, 3.43, 3.45, 3.62]}, "guest_hirshfeld_moment_muB": 0.0, "guest_bader_charge_e": 1.34, "sheet_bonds_opened": ["S–Ta from 2.48 to 4.84 Å", "S–Ta from 2.48 to 4.35 Å", "S–Ta from 2.48 to 5.81 Å", "S–Ta from 2.47 to 4.80 Å", "S–Ta from 2.48 to 4.00 Å"], "sheet_bonds_made": ["S–Ta from 5.31 to 2.62 Å", "S–Ta from 4.15 to 2.47 Å"], "largest_move_of_a_sheet_atom_A": 2.84, "cell_moment_muB": {"rev-vdW-DF2": 0.0, "r²SCAN+rVV10": 0.0, "RPBE": 0.0}, "work_function_of_the_upper_face_eV": 5.64, "energy_of_bending_the_sheet_alone_eV": 6.66}, "path": {"about": "From above to below, in rev-vdW-DF2, without the finer mesh. Energies count from the landing from above, and the images' include the smearing's entropy.", "steps": [{"minimum_eV": 0.0, "height_A": 3.4, "nearest_neighbours_A": {"S": [2.72, 2.72, 2.72]}}, {"hop": "climbed", "top_eV": 5.05, "images_height_A": [3.4, 3.52, 3.45, 3.38, 3.37, 3.38, 3.33, 3.07, 2.3], "images_eV": [0.0, 0.13, 0.12, 1.29, 3.64, 4.6, 5.04, 4.84, 4.59], "images_cell_moment_muB": [0, 0, 0, 0, 0, 0, 0, 0, 0]}, {"minimum_eV": 4.59, "height_A": 2.3, "nearest_neighbours_A": {"S": [2.86, 2.89, 2.89, 3.01], "Ta": [3.6]}}, {"hop": "climbed", "top_eV": 6.57, "images_height_A": [2.3, 1.45, 0.62, -0.56, -1.49, -3.42, -3.65, -3.53, -3.4], "images_eV": [4.59, 5.45, 5.95, 6.58, 5.75, 3.79, 2.21, 0.11, 0.0], "images_cell_moment_muB": [0, 0, 0, 0, 0, 0, 0, 0, 0]}, {"minimum_eV": 0.0, "height_A": -3.4, "nearest_neighbours_A": {"S": [2.72, 2.72, 2.72]}}], "higher_paths_tops_eV": [7.61]}, "structures": {"about": "Cartesian positions in Å, from rev-vdW-DF2, of the guest and of 24 of the sheet's atoms about its way.", "cell": [[13.302, 0.0, 0.0], [-6.651, 11.52, 0.0], [0.0, 0.0, 17.0]], "empty": ["Ta 0.00 1.92 0.00", "S 1.66 0.96 1.57", "S 1.66 0.96 -1.57", "Ta -1.66 4.79 0.00", "S 0.00 3.84 1.57", "S 0.00 3.84 -1.57", "Ta 1.66 -0.96 0.00", "S 3.32 -1.92 1.56", "S 3.32 -1.92 -1.56", "Ta 3.31 1.92 0.00", "Ta 1.65 4.79 0.00", "S 3.32 3.84 1.56", "S 3.32 3.84 -1.56", "S -4.99 0.96 -1.57", "S -3.33 -1.92 1.57", "S -3.33 -1.92 -1.57", "Ta -3.33 1.92 0.00", "S -1.66 0.96 1.57", "S -1.66 0.96 -1.57", "S -3.32 3.84 1.57", "S -3.32 3.84 -1.57", "Ta -1.67 -0.96 0.00", "S 0.00 -1.92 1.57", "S 0.00 -1.92 -1.57"], "landing_from_above": ["Sr 0.00 0.01 3.41", "Ta 0.00 1.98 0.00", "S 1.72 0.99 1.55", "S 1.66 0.95 -1.52", "Ta -1.66 4.77 0.01", "S 0.00 3.85 1.60", "S 0.00 3.85 -1.57", "Ta 1.69 -0.99 0.00", "S 3.33 -1.92 1.60", "S 3.33 -1.93 -1.57", "Ta 3.37 1.97 -0.03", "Ta 1.66 4.77 0.01", "S 3.34 3.85 1.56", "S 3.32 3.86 -1.58", "S -5.00 0.95 -1.57", "S -3.33 -1.92 1.60", "S -3.33 -1.93 -1.57", "Ta -3.37 1.97 -0.03", "S -1.72 0.99 1.55", "S -1.66 0.95 -1.52", "S -3.34 3.85 1.56", "S -3.32 3.86 -1.58", "Ta -1.69 -0.99 0.00", "S 0.00 -1.99 1.56", "S 0.00 -1.92 -1.53"], "top_of_the_path": ["Sr -0.41 2.09 -0.46", "Ta 2.28 1.83 1.69", "S 1.57 0.07 2.94", "S 1.95 0.87 -0.47", "Ta -2.02 5.07 -0.80", "S 0.60 3.47 1.77", "S 0.02 4.39 -1.74", "Ta 1.63 -1.20 0.71", "S 3.52 -2.15 1.78", "S 3.09 -1.76 -1.33", "Ta 3.82 2.31 -0.67", "Ta 1.79 4.93 -0.07", "S 3.52 3.94 1.36", "S 3.32 4.21 -1.92", "S -5.23 0.89 -1.74", "S -3.54 -2.01 1.58", "S -3.48 -1.99 -1.52", "Ta -3.59 1.76 -0.24", "S -1.98 0.90 1.54", "S -2.16 0.63 -1.86", "S -3.07 3.80 1.08", "S -3.51 3.70 -2.00", "Ta -1.95 -0.93 0.10", "S -0.35 -2.03 1.80", "S 0.02 -1.68 -1.22"]}, "run_times": ["relaxation with rev-vdW-DF2 in our DFT code (3 atoms): 9 s on 8 vCPUs (AMD EPYC).", "starting structures, relaxed by the learned potential PET-MAD-S 1.6 (48 atoms): 29 s on 4 vCPUs (AMD EPYC).", "rev-vdW-DF2 relaxations in our DFT code, with searches for lower electronic states, 7 runs (48 to 49 atoms): 63 to 265 s each on 16 vCPUs (AMD EPYC, Intel Xeon).", "a search for resting places and paths, by the learned potential PET-MAD-S 1.6 (49 atoms): 669 s on 8 vCPUs (Intel Xeon).", "rev-vdW-DF2 climbing elastic band in our DFT code, with a search for lower electronic states at its top, 3 runs (49 atoms): 369 to 545 s each on 16 vCPUs (AMD EPYC, Intel Xeon).", "single points in our DFT code, with searches for lower electronic states, by rev-vdW-DF2, r²SCAN+rVV10, RPBE, 5 runs (1 to 49 atoms): 33 to 1,253 s each on 16 vCPUs (AMD EPYC, Intel Xeon 6975P-C).", "single points in our DFT code, with searches for lower electronic states, by rev-vdW-DF2 (48 atoms): 109 s on 16 vCPUs (AMD EPYC).", "rev-vdW-DF2 relaxation of the solid metal in our DFT code (1 atoms): 16 s on 8 vCPUs (AMD EPYC)."]}